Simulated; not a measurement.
{"step": "Ta(CH3O)3* → Ta(CH3O)2* + CH3O*", "face": "Al₃Ta(110)", "about": "Part of a network of reactions for the thermal atomic layer deposition of Al3Ta on itself. The slab was cut from the crystal at rev-vdW-DF2's lattice (a = 3.846, c = 8.550 Å), and is 8.1 Å thick, with its lowest 57% of atoms held and Al outermost. In rev-vdW-DF2 it had the lowest surface energy of 23 endings of 9 low-index faces that aren't polar, each in its smallest cell, at chemical potentials midway between those of the film's equilibria with its two neighbouring solids. In rev-vdW-DF2's tests of this slab with Cl, CO and an adatom, a finer k-mesh than the energies' moved an energy of adsorption by up to 0.01 eV (0.7%), a wider cell (where the site was the same) by 0.01 eV (0.6%), and more held layers by 0.04 eV (2.3%), where the percentages are of those energies' mean size.", "method": "Plane-wave PAW DFT in our DFT code. rev-vdW-DF2 made the structures and vibrations, from starts that learned potentials proposed, and r²SCAN+rVV10, optB88-vdW and RPBE are single points on those structures. optB88-vdW is close kin to rev-vdW-DF2, so their agreement shows little, and RPBE has no dispersion, so it binds large fragments too weakly. A star marks what is adsorbed. Each fragment is alone in its cell on a clean face, where a film that grows is crowded and rough. Energies are electronic, with no zero-point energy unless they say so. The slab is Al66Ta18, with its lowest 48 atoms held, in a cell of 1.40 nm² by 25 Å, with a dipole correction. Its k-mesh is 2×2 shifted for structures and 3×3 for energies, which are extrapolated from a Gaussian smearing of 0.2 eV. Each energy had a search for lower electronic states. rev-vdW-DF2's also tested for a magnet, and the other methods have spin only where it found one. Wavenumbers are with the slab held still, so by the reduced mass the stretch of a bond to one of its atoms is too low, by up to about half where that atom is much the lighter. Reactants and products are each at their lowest found, and apart, from runs that aren't among those timed here. Atoms count as bonded within 1.22 times the sum of their covalent radii plus 0.1 Å, and hollows of different stacking aren't told apart.", "search": "The learned potential PET-MAD began 18 scans and 40 guesses with the bonds half made, and refined the lowest, which it also tried at 24 other places. Another learned potential climbed from 32 copies of the lowest tops. DFT tried 3 of the lowest paths, and a lower one may exist. Moves between sites and conformers are taken to be faster than the step. One calculator jumped between all these structures, which is the likely cause of any warning on its trajectory's energy.", "known_errors": ["Against 15 barriers of small molecules on Ru, Rh, Ir and NiAl, derived from measurements (three are those of functionals that match molecular beams, one of them RPBE), the mean absolute error was 0.41 eV (46% of the mean size) in rev-vdW-DF2, 0.50 (55%) in r²SCAN+rVV10, 0.35 (39%) in optB88-vdW and 0.16 (18%) in RPBE. On average rev-vdW-DF2 put the 7 from the gas 0.56 eV (77%) too low, the 5 splittings on the surface 0.29 eV (31%) too low and the 3 recombinations 0.28 eV (22%) too high. In rev-vdW-DF2, 29 differences between them of over 0.2 eV (0.87 on average) were 58% off, and 86% had the right sign. So rev-vdW-DF2 missed our pass mark (0.2 eV and 25%, with differences under 50% off and 85% right in sign). RPBE met it. Trends between faces are barely tested. No measured case had a halogen, a precursor or a large ligand, or was on Mo or a silicide.", "In all 26 whole reactions that were checked against tabulated enthalpies (of metal halides, carbonyls and RuO₄), all four methods put the way from the gaseous precursor to the film too far uphill, by a mean 1.6 to 1.9 eV a molecule (47% to 57% of the mean size). Their spread doesn't show this error, and how it's shared among the steps is unknown.", "A random 162 steps were searched again on PET-MAD alone, about three times as hard and from another seed. In rev-vdW-DF2 its top was over 0.1 eV lower (about 14% of a typical barrier) in 24, and that much higher in 11. Only 10 of the lower ones were converged saddles that lead to the products, and those were at most 0.5 eV lower.", "As a test of the program alone, VASP made r²SCAN+rVV10 single points on the same structures for 1099 steps of smaller fragments without spin. Its barriers differed from our DFT code's by a mean 0.004 eV (0.6% of their mean size), and by at most 0.03."], "outcome": "The top is a saddle that was converged on DFT's forces, with a negative curvature along its mode. DFT relaxations from its two sides gave the structures before and after it. Those could stop at 0.05 eV/Å, so either may be a shelf and no true minimum.", "top_above_the_reactants_eV": {"r²SCAN+rVV10": 0.87, "optB88-vdW": 0.72, "RPBE": 0.64}, "reaction_energy_eV": {"rev-vdW-DF2": 0.34, "r²SCAN+rVV10": 0.44, "optB88-vdW": 0.38, "RPBE": 0.09, "range": "0.35 eV, 112% of their mean size (0.10 eV without RPBE)", "signs": "agree"}, "rates": {"about": "By transition-state theory, at kT/h over the highest in free energy of the top and the two sides, with no tunnelling, diffusion or count of equivalent paths. Where two fragments meet, a constant is per site, and is to be multiplied by both coverages. The adsorbate's atoms vibrate harmonically on a rigid slab, with imaginary modes and those under 50 cm⁻¹ raised to that, which understates the entropy of what is loosely bound.", "°C": [200, 300, 400], "forward": {"rev-vdW-DF2_zero_point_change_to_the_top_eV": -0.04, "rev-vdW-DF2_prefactor_over_the_top_at_300_°C_per_s": "1.7e+13", "log10_rate_constant_per_s": {"rev-vdW-DF2": [5.7, 7.1, 8.0], "r²SCAN+rVV10": [4.3, 5.9, 7.0], "optB88-vdW": [5.9, 7.2, 8.1], "RPBE": [6.7, 7.9, 8.7], "range": [2.4, 2.0, 1.7], "range_without_RPBE": [1.6, 1.3, 1.1]}}, "backward": {"rev-vdW-DF2_zero_point_change_to_the_top_eV": -0.01, "rev-vdW-DF2_prefactor_over_the_top_at_300_°C_per_s": "1.2e+12", "log10_rate_constant_per_s": {"rev-vdW-DF2": [8.0, 8.7, 9.2], "r²SCAN+rVV10": [7.6, 8.4, 9.0], "optB88-vdW": [8.5, 9.1, 9.6], "RPBE": [6.3, 7.3, 8.0], "range": [2.2, 1.8, 1.6], "range_without_RPBE": [0.9, 0.7, 0.6]}}}, "in_rev-vdW-DF2": {"apart": {"Ta(CH3O)3*": "Ta to 4 Al and 1 Ta; O to 1 Al (×3)", "Ta(CH3O)2*": "Ta to 4 Al and 1 Ta; O to 1 Al", "CH3O*": "O to 2 Al"}, "along_the_path": {"before": {"eV_against_the_top_on_the_structures_mesh": -0.66, "parting_Ta1–O11_Å": 2.16, "bonded": "Ta to 4 Al and 1 Ta; O to 1 Al (×3)"}, "top": {"eV_against_the_top_on_the_structures_mesh": 0.0, "parting_Ta1–O11_Å": 3.14, "bonded": "Ta to 4 Al and 1 Ta; O to 1 Al (×3)"}, "after": {"eV_against_the_top_on_the_structures_mesh": -0.14, "parting_Ta1–O11_Å": 3.62, "bonded": "Ta to 4 Al and 1 Ta; O to 1 Al (×2); O to 2 Al"}}, "at_the_top": {"bonds_to_the_slab_Å": {"Ta1–Ta(s)": [2.6], "Ta1–Al(s)": [2.66, 2.83, 2.94, 3.06], "O6–Al(s)": [1.99], "O11–Al(s)": [1.85], "O16–Al(s)": [1.96]}, "own_bonds_Å": {"Ta1–O6": 2.01, "C2–O6": 1.44, "C7–O11": 1.43, "Ta1–O16": 2.04, "C12–O16": 1.44}, "bader_charge_e": -2.0, "bader_charges_e": {"Ta1": 0.47, "C2": 0.46, "O6": -1.3, "C7": 0.48, "O11": -1.37, "C12": 0.46, "O16": -1.32}, "work_function_eV": {"clean": 4.01, "with_it": 3.19}, "d_band_centre_of_the_bonded_atoms_when_clean_eV": 0.47, "largest_move_of_a_slab_atom_Å": 0.23, "wavenumbers_cm-1": "144i 53 73 83 88 96 104 112 131 140 143 149 158 165 185 207 270 299 400 418 444 976 990 998 1122 1123 1130 1141 1141 1144 1409 1414 1415 1428 1432 1432 1436 1438 1445 2879 2919 2922 2936 2964 2994 2998 3013 3015", "structure_Å": "Ta1 0.00 0.00 1.32; C2 2.58 1.01 2.85; H3 2.20 0.51 3.75; H4 2.97 2.00 3.12; H5 3.37 0.40 2.39; O6 1.50 1.19 1.91; C7 2.43 -2.86 2.76; H8 1.44 -2.89 3.24; H9 2.69 -3.89 2.45; H10 3.17 -2.51 3.50; O11 2.42 -1.97 1.65; C12 -2.04 -1.76 3.01; H13 -1.62 -1.28 3.90; H14 -3.01 -1.30 2.76; H15 -2.18 -2.83 3.20; O16 -1.13 -1.60 1.91; Ta(s) 0.18 -0.21 -1.26; Al(s) 1.53 -2.33 0.07; Al(s) -1.27 2.05 0.20; Al(s) -1.27 -2.36 0.11; Al(s) 1.58 2.01 0.10"}}, "run_times": ["a search for a fragment's poses with the learned potential PET-MAD (100 atoms): 868 s on 16 vCPUs (AMD EPYC).", "a search for a step's saddles with the learned potential PET-MAD (100 atoms): 1,143 s on 16 vCPUs (AMD EPYC).", "rev-vdW-DF2 search for a saddle and its ends in our DFT code, with the learned potential PET-MAD choosing the steps, 2 runs (100 atoms): 258 to 1,259 s each on 16 vCPUs (AMD EPYC).", "rev-vdW-DF2 relaxation of a slab in our DFT code (84 atoms): 35 s on 16 vCPUs (AMD EPYC).", "rev-vdW-DF2 single point on a slab in our DFT code, with a search for lower electronic states, 3 runs (84 to 100 atoms): 18 to 240 s each on 16 vCPUs (AMD EPYC).", "r²SCAN+rVV10 single point on a slab in our DFT code, with a search for lower electronic states, 2 runs (84 to 100 atoms): 126 to 161 s each on 16 vCPUs (AMD EPYC).", "optB88-vdW single point on a slab in our DFT code, with a search for lower electronic states, 2 runs (84 to 100 atoms): 29 to 502 s each on 16 vCPUs (AMD EPYC, Intel Xeon).", "RPBE single point on a slab in our DFT code, with a search for lower electronic states, 2 runs (84 to 100 atoms): 28 to 61 s each on 16 vCPUs (AMD EPYC, Intel Xeon).", "searches for saddles and their ends with a learned potential, and not DFT (100 atoms): 33 s on one shared H100.", "rev-vdW-DF2 force constants of an adsorbate by finite differences in our DFT code, 3 runs (100 atoms): 522 to 836 s each on 16 vCPUs (AMD EPYC, Intel Xeon)."]}